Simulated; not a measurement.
{"material": "amorphous Ge₃₃Sb₂₀Se₄₇", "nominal_atomic_percent": {"Ge": 33.0, "Sb": 20.0, "Se": 47.0}, "how_its_cells_were_made": "A learned potential (a NEP) cooled 6 melts of about 100 atoms (starting temperature 1200 K) at 0.7 K/ps, under 0.3 GPa, and another, PET-MAD, annealed them. VASP, in r²SCAN+rVV10 without spin, then relaxed each glass's atoms and volume at 0 K. The melts were cooled under a load, which was chosen to bring six trial glasses near their measured densities. So fast a quench leaves more disorder than a real glass has, and the composition may really crystallise or unmix.", "cell": "Number 5 of 6. One cell's values scatter about the glass's.", "atoms_in_the_cell": {"Ge": 33, "Sb": 20, "Se": 47}, "structure": {"method": "A learned potential's quench, last relaxed in r²SCAN+rVV10 by our DFT code.", "cubic_cell_side_angstrom": 14.164, "positions_angstrom": {"Ge": [[7.21, 7.27, 0.62], [4.22, 7.53, 12.89], [9.91, 7.25, 7.83], [0.67, 14.0, 7.25], [13.3, 8.13, 12.39], [2.06, 8.2, 9.69], [9.97, 12.26, 9.52], [13.41, 5.0, 9.48], [3.29, 0.16, 9.87], [7.11, 0.56, 9.63], [10.35, 7.41, 10.32], [4.96, 5.53, 11.36], [9.3, 10.81, 7.58], [6.23, 11.46, 11.03], [2.18, 3.86, 11.85], [11.42, 8.79, 1.01], [7.37, 4.35, 5.74], [11.17, 9.94, 4.88], [13.44, 10.0, 3.75], [0.32, 13.36, 3.41], [8.82, 9.89, 2.27], [0.54, 6.69, 10.95], [0.68, 2.93, 3.66], [12.47, 12.7, 9.91], [1.53, 10.85, 12.0], [3.69, 11.96, 4.54], [8.95, 0.02, 12.68], [8.92, 8.69, 6.09], [8.2, 7.12, 11.61], [9.76, 13.27, 5.3], [9.25, 4.84, 7.45], [0.37, 11.29, 9.81], [4.93, 5.18, 3.98]], "Sb": [[11.64, 0.24, 1.03], [0.89, 9.29, 14.04], [1.56, 7.06, 5.4], [0.21, 1.1, 0.81], [11.04, 2.07, 3.16], [5.05, 9.67, 7.74], [5.58, 13.84, 1.02], [13.11, 10.87, 1.22], [0.61, 0.23, 12.24], [10.85, 2.45, 13.5], [4.87, 10.85, 0.66], [13.45, 3.68, 14.1], [6.24, 12.76, 3.65], [6.63, 2.3, 2.08], [6.23, 9.76, 2.87], [5.77, 0.57, 5.87], [3.3, 2.01, 5.24], [5.75, 3.8, 13.38], [8.38, 3.79, 9.76], [12.13, 5.56, 5.34]], "Se": [[9.52, 9.83, 14.16], [11.1, 3.54, 6.72], [1.77, 5.96, 12.92], [6.51, 8.24, 6.18], [12.77, 4.02, 2.55], [3.46, 4.33, 9.94], [7.26, 5.64, 3.66], [2.2, 12.38, 8.67], [9.38, 0.39, 8.92], [6.76, 0.94, 11.93], [11.61, 9.3, 11.1], [2.68, 12.77, 12.74], [6.45, 2.51, 8.47], [12.62, 12.91, 12.32], [2.74, 14.13, 3.58], [2.98, 10.79, 2.43], [5.51, 13.08, 9.03], [13.51, 1.13, 4.77], [3.4, 9.72, 10.97], [0.44, 4.63, 5.79], [3.22, 6.73, 3.43], [7.78, 12.2, 6.35], [6.63, 8.62, 12.67], [12.27, 7.25, 7.3], [14.15, 7.69, 3.45], [8.15, 13.47, 0.73], [0.64, 11.45, 5.05], [0.41, 9.39, 8.4], [3.37, 2.48, 13.36], [4.27, 3.21, 2.77], [8.4, 5.5, 13.32], [4.99, 5.94, 0.66], [10.23, 11.63, 3.29], [12.06, 6.85, 13.98], [10.24, 7.98, 2.96], [8.73, 11.86, 11.55], [11.31, 5.3, 10.87], [7.59, 2.07, 4.72], [13.1, 0.59, 8.96], [11.41, 11.88, 6.62], [3.8, 7.4, 8.29], [5.0, 4.58, 6.29], [2.46, 1.58, 7.83], [0.06, 3.12, 11.11], [9.54, 3.39, 1.36], [6.84, 6.0, 9.82], [7.03, 9.76, 9.41]]}}, "density": {"method": "The volume that VASP's r²SCAN+rVV10 gave after the learned potential's quench.", "known_error": "It was about 4% under the measured density in 32 chalcogenide glasses and films.", "g_per_cm3": 4.99}, "thermal_conductivity": {"method": "Calculated by the harmonic theory of Allen and Feldman, in r²SCAN+rVV10 without spin, by our plane-wave PAW DFT code. That relaxed the cell's atoms again at its volume, to 0.003 eV/Å, and found its force constants by perturbation theory, at 300 eV and Γ. They were interpolated to 4×4×4 wavevectors. The long-ranged forces of the Born charges are left out in this cell, where the filled and empty levels at that k-point, which may be a defect's, lie within 0.5 eV, and the levels there are smeared by 0.05 eV. A mode's diffusivity sums its couplings to the others by the heat flux, and we gave that sum's delta function a Gaussian's standard deviation of 0.38 meV, which is four spacings of the lower half of the modes. The modes have Bose–Einstein statistics, and the structure is frozen at every temperature. Anharmonicity, the long free paths of sound waves, any electrons' heat and a film's interfaces are left out.", "known_error": "It usually reads low, and it failed its check on changes. For about 35 chalcogenide glasses and films at room temperature, it gave a median of about 0.75 of the measured value, and 0.6 to 1.15 for eight in ten. Most bulk selenides read about 0.7, as did Ge₂Sb₂Te₅, the best-measured film, while one laboratory's films and two Te-rich glasses mostly read high. It followed the changes among bulk Ge–Ga–Se glasses, but among like tellurides it did worse than assuming none. Other temperatures are unchecked, and many such glasses soften or crystallise below 600 K.", "at_300_k_w_per_m_k": 0.16, "along_x_y_and_z_at_300_k_w_per_m_k": [0.184, 0.148, 0.148], "by_temperature_w_per_m_k": {"100 K": 0.146, "150 K": 0.154, "200 K": 0.158, "250 K": 0.159, "300 K": 0.16, "400 K": 0.161, "500 K": 0.162, "600 K": 0.162}}, "run_times": ["r²SCAN+rVV10 relaxation, perturbation theory and Allen–Feldman sums in our DFT code (100 atoms): 748 s on 16 vCPUs (AMD EPYC)."]}